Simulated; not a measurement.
{"reaction": "[MoOF₅]²⁻ + H⁺ + e⁻ ⇌ [MoF₅(OH)]²⁻", "what": "Reduction of Mo(V) with 5 × fluoride, at a net charge of −2, to Mo(IV), with a proton for each electron", "ligand": {"name": "fluoride", "as_a_neutral_molecule": "HF", "SMILES_without_its_movable_protons,_and_with_its_donors_numbered": "[F-:1]"}, "about": "An equilibrium in water at 25 °C and infinite dilution, of the sort that decides what wet etches, cleans and polishes dissolve and keep in solution. A complex here has one central atom, and is given in its lowest form found, with whatever number of bound waters that has. Ions and ligands are crossed to fill series, so many of these species would really precipitate, polymerise or react further, or form too slowly to be seen, and none of that is considered.", "series": ["Reduction of M(V) with 5 × fluoride, at a net charge of −2, to M(IV), with a proton for each electron", "Reduction of Mo(V) with 5 × L, at a net charge of −2, to Mo(IV), with a proton for each electron", "Reduction of Mo(V) with n × fluoride, at a net charge of −2, to Mo(IV), with a proton for each electron", "Reduction of Mo(V) with 5 × fluoride, at a net charge of q, to Mo(IV), with a proton for each electron"], "method": {"solvent": "There are two models of the water, both inside a continuum. The fuller one gives each solute 12 explicit outer waters, beyond any that are bound to its centre. The other has no outer waters. The continuum has no hydrogen bonds, and hydrates small or highly charged ions too weakly, so without outer waters a reaction that neutralises charge is often too favourable by many powers of ten.", "structures": "The learned potential OrbMol-v2, with a cheap continuum and corrections from DFT, searched the number of bound waters, the donors, the protons' places, the shape and the conformation. The lowest forms were then relaxed in B3LYP-D4 by PySCF, in C-PCM water with SMD's radii, with def2-SVP on H to F, def2-TZVP on heavier atoms (less the main groups' f functions), and diffuse functions on N, chalcogens and halogens. They were ranked by their free energy in ωB97M-V, the main method, less 8 kJ/mol for each bound water, which is our estimate of its gain from outer waters. The lowest was given outer waters, as were any close second and any likely form with one or two more bound waters, which may last only among outer ones. The lowest of those was then taken, by that method and the potential's vibrations, or by DFT's own where those were in doubt. It's used in every method. The model with no outer waters uses the form from which that cluster was begun, which needn't be its own lowest. Except under its clusters, a species is described below as it is with no outer waters.", "outer_waters": "The learned potential searched about 250 arrangements of the outer waters on that form, and B3LYP-D4 relaxed the whole of the likeliest cluster in which the solute keeps its protons and ligands. Its vibrations are from one-sided differences of DFT's forces, less the potential's estimate of their anharmonic error. A solute X has the chemical potential of X(H₂O)₁₂, less that of (H₂O)₁₂ at a twelfth of the liquid's concentration. One minimum so stands for the liquid's many arrangements. Bound waters may come off as it relaxes, which leaves more than 12 outer ones, and those further ones are subtracted at water's own chemical potential. The solute's conformation isn't searched again among the waters, so it may keep an inner hydrogen bond that they would really open. A free ligand, or an ion with only water's ligands, usually has the mean of two or three independent searches. Any CCSD(T) value with outer waters is ωB97M-V's, plus what CCSD(T) changes in the reaction without them, in which each proton is for this counted as H₃O⁺ less H₂O. There is none if a species has another form among the waters.", "free_energies": "All methods share the terms for nuclear motion: a rigid rotor with B3LYP-D4's unscaled harmonic vibrations, from differences of its forces, with Grimme's free-rotor entropy for modes under about 100 cm⁻¹. Small imaginary wavenumbers, which waters' nearly free turns often give, count as real. The terms include the spin's multiplicity and the symmetry number, which for a complex and its clusters is that of its donors on the nearest ideal polyhedron, halved if it's chiral and its ligand isn't. A linear complex has the whole molecule's, if that is larger. Other forms, conformers and orbital degeneracy aren't counted. Solutes are at 1 mol/L, and water is the pure liquid.", "stand_ins": "So it searched again, with a closed-shell element standing in for the centre, for the forms and outer waters of [MoOF₅]²⁻, and for the forms and outer waters of [MoF₅(OH)]²⁻. DFT relaxed both results with the real element, and the second was taken if it was clearly lower or a new form.", "energies": "Final energies are single points by PySCF, in the def2-TZVPD basis with density fitting, in SMD's continuum of water at 25 °C, with SMD18's radii for Br and I and at least 2 Å for each metal. Elements past Kr have def2's scalar-relativistic core potentials, and there is no other relativity, no spin–orbit coupling and no counterpoise correction. The second continuum is C-PCM, with 1.2 times the van der Waals radii (1.32 Å for H, and at least 2.4 Å for metals) and no surface tensions. The values in a vacuum are on the same structures. There most ions with two or more negative charges don't bind their last electrons, which only the basis holds in. Open shells are unrestricted. Several fillings of the centre's open shell were tried where its levels lie close.", "water": "With outer waters, a water molecule's chemical potential is the step from (H₂O)₁₂ to (H₂O)₁₃, by the means of about 16 searches of each. Without them, it's that of one molecule in the continuum, at 55.34 mol/L.", "electrons": "The electron is at the standard hydrogen electrode, with H₂ gas at 1 bar calculated in the same method.", "properties": "Charges, spins and Wiberg's bond orders are of ωB97M-V's orbitals in SMD, in intrinsic atomic orbitals that are built on the free atoms' Hartree–Fock orbitals. The frontier levels are that calculation's too, where the lowest empty one is often a diffuse state, and the dipole is about the centre of mass.", "tests": "Of 464 species that were searched again with twice the starts, 13 came out over 14 kJ/mol lower with outer waters, which is 2.5 powers of ten in a constant, and 13 as much higher. The largest fall was 25 kJ/mol. Of 925 searches of outer waters on ions that had several, 1 ended over 25 kJ/mol above their middle one, or the lower of two. Such a stray is left out, but wouldn't be noticed in a complex with a ligand, which nearly always has only one. In 189 reactions with no outer waters, ωB97M-V/def2-QZVPPD was 2.9 kJ/mol from the main method on average (4.2% of their free energies' mean size). In 189 reactions with no outer waters, ωB97M-V by Psi4 was 0.9 kJ/mol from the main method on average (1.3% of their free energies' mean size).", "runs": "The runs below include those on rival forms, whose warnings needn't apply to the forms that are used."}, "results": [{"model": "with 12 outer waters", "equation": "[MoOF₅]²⁻ + H⁺ + e⁻ ⇌ [MoF₅(OH)]²⁻", "known_error": "Against 76 potentials that were measured, or follow from measured constants, ωB97M-V's values with 12 outer waters were 0.20 V off on average (34% of their mean size), with a mean error of +0.12. The other methods' average misses were: PBE0-D3(BJ) 0.19, r²SCAN-D4 0.31, CCSD(T) 0.08 (on 12). Between like-charged cases that differ only in the ion or the ligand, the 104 changes were off by 35% of their measured mean size, and 96% of the 83 of 0.2 V or more had the right sign. Within one oxidation state, the 46 changes were off by 14% of their measured mean size, and 100% of the 35 of 0.2 V or more had the right sign. The check of ωB97M-V, whose marks were 0.3 V, 50% and 85%, was passed. For the 2 with this case's charges, the mean error was −0.12. Too few have this ion or this ligand to give an error for those.", "scatter": "Independent searches of one solute's outer waters scatter by about 6 kJ/mol, which here is a standard deviation of about 0.08 in the value.", "standard potential against the hydrogen electrode, in V": {"ωB97M-V": -0.16, "PBE0-D3(BJ)": -0.21, "r²SCAN-D4": -0.52}, "agreement": "The 3 methods agree in sign, and span 0.36, or 225% of ωB97M-V's value. They share the structures and the model of the water, whose errors aren't in that spread."}, {"model": "with no outer waters", "equation": "[MoOF₅]²⁻ + H⁺ + e⁻ ⇌ [MoF₅(OH)]²⁻", "known_error": "Against 76 potentials that were measured, or follow from measured constants, ωB97M-V's values with no outer waters were 0.47 V off on average (83% of their mean size), with a mean error of +0.43. The other methods' average misses were: PBE0-D3(BJ) 0.36, r²SCAN-D4 0.27, LC-ωPBE-D3(BJ) 0.44, CCSD(T) 0.29 (on 12). Between like-charged cases that differ only in the ion or the ligand, the 104 changes were off by 29% of their measured mean size, and 99% of the 83 of 0.2 V or more had the right sign. Within one oxidation state, the 46 changes were off by 18% of their measured mean size, and 100% of the 35 of 0.2 V or more had the right sign. The check of ωB97M-V, whose marks were 0.3 V, 50% and 85%, was missed. For the 2 with this case's charges, the mean error was −0.19. Too few have this ion or this ligand to give an error for those.", "standard potential against the hydrogen electrode, in V": {"ωB97M-V": -0.22, "PBE0-D3(BJ)": -0.32, "r²SCAN-D4": -0.61, "LC-ωPBE-D3(BJ)": -0.15}, "agreement": "The 4 methods agree in sign, and span 0.46, or 209% of ωB97M-V's value. They share the structures and the model of the water, whose errors aren't in that spread.", "in_another_continuum": {"ωB97M-V in C-PCM": -0.23}}], "change_per_unit_of_pH_V": -0.059, "free_energy's_parts_kJ_per_mol, with H₂ as the reductant": {"ωB97M-V energy in a vacuum": 8.9, "ωB97M-V SMD solvation": -12.7, "B3LYP-D4 nuclear motion, with spin and symmetry": 24.7, "total with no outer waters": 20.8, "ωB97M-V change to the model with outer waters": -5.3, "total with 12 outer waters": 15.5}, "species": [{"species": "[MoOF₅]²⁻", "spin": "doublet", "spins_tried": ["doublet"], "ωB97M-V_⟨S²⟩": 0.756, "coordination_number": 6, "shape": "octahedral", "opposite_each_other": ["F and F", "F and F", "F and O"], "bonds_to_the_centre": [{"donor": "F", "B3LYP-D4_lengths_Å": [1.977, 1.978, 1.978, 1.978, 2.04], "ωB97M-V_bond_orders": [0.51, 0.51, 0.51, 0.51, 0.4]}, {"donor": "O", "B3LYP-D4_lengths_Å": [1.7], "ωB97M-V_bond_orders": [1.84]}], "ωB97M-V_charges_e": {"Mo": 1.95, "F, on average": -0.66, "O": -0.63}, "ωB97M-V_spin_on_the_centre": 0.94, "ωB97M-V_levels_eV": {"highest filled": -8.251, "lowest empty": 0.686}, "ωB97M-V_dipole_D": 2.1, "ωB97M-V_SMD_solvation_energy_kJ_per_mol": -841.5, "B3LYP-D4_zero_point_energy_kJ_per_mol": 31.2, "symmetry_number": 4, "searched": {"relaxations by the learned potential": 352, "constitutions ranked by DFT": 4, "forms that DFT began to relax": 10}, "B3LYP-D4_harmonic_wavenumbers_cm⁻¹": "128 131 165 199 237 243 245 269 271 393 469 494 494 533 950", "B3LYP-D4_atoms_Å": "Mo 0.000 0.000 0.000; F -0.345 1.346 1.494; F -1.063 -1.215 1.142; F -1.680 0.724 -0.751; F 1.609 -0.442 1.063; F 0.988 1.498 -0.832; O 0.289 -1.124 -1.243", "its_clusters_with_outer_waters": [{"hydrogen_bonds_given_to_the_outer_waters": 0, "hydrogen_bonds_taken_from_them": 6, "ωB97M-V_charge_on_them_e": -0.32, "B3LYP-D4_bonds_to_the_centre_Å": {"F": [1.946, 1.974, 1.976, 2.001, 2.091], "O": [1.684]}, "ωB97M-V_chemical_potential_less_that_with_no_outer_waters_kJ_per_mol": -15.8}], "the_first_cluster's_B3LYP-D4_atoms_Å": "Mo 0.000 0.000 0.000; F 0.662 1.784 0.867; F -1.231 0.053 1.577; F -1.226 1.232 -0.936; F 1.402 -0.764 1.164; F 1.367 0.404 -1.325; O -0.591 -1.444 -0.635; O -0.546 -0.015 4.257; H -0.742 -0.143 3.307; H -1.383 0.365 4.612; O -2.989 1.191 4.908; H -3.001 1.606 4.009; H -2.903 1.934 5.524; O -2.787 2.217 2.356; H -2.174 2.958 2.555; H -2.217 1.508 1.996; O -0.948 4.206 3.101; H -1.162 4.716 3.897; H -0.265 3.537 3.378; O 0.859 2.245 3.471; H 0.793 2.040 2.508; H 0.436 1.464 3.901; O 3.892 0.367 1.531; H 2.994 -0.009 1.433; H 3.767 1.220 2.012; O 4.700 1.141 -0.993; H 4.422 0.860 -0.086; H 5.640 1.356 -0.903; O 3.519 2.833 2.779; H 3.210 3.298 1.966; H 2.679 2.624 3.242; O 0.115 5.370 0.882; H -0.006 6.331 0.876; H -0.273 5.052 1.737; O -3.978 4.470 -0.369; H -3.037 4.295 -0.621; H -4.318 5.038 -1.075; O 2.383 3.796 0.416; H 1.823 2.989 0.439; H 1.726 4.505 0.581; O -1.363 3.969 -1.034; H -1.212 3.010 -0.914; H -0.807 4.426 -0.362"}, {"species": "[MoF₅(OH)]²⁻", "spin": "triplet", "spins_tried": ["triplet", "singlet"], "ωB97M-V_⟨S²⟩": 2.007, "coordination_number": 6, "shape": "octahedral", "opposite_each_other": ["F and F", "F and F", "F and OH"], "bonds_to_the_centre": [{"donor": "F", "B3LYP-D4_lengths_Å": [1.969, 1.969, 1.998, 2.026, 2.026], "ωB97M-V_bond_orders": [0.55, 0.55, 0.49, 0.46, 0.45]}, {"donor": "OH", "B3LYP-D4_lengths_Å": [1.944], "ωB97M-V_bond_orders": [0.79]}], "ωB97M-V_charges_e": {"Mo": 1.86, "F, on average": -0.67, "OH": -0.48}, "ωB97M-V_spin_on_the_centre": 1.8, "most_positive_proton": {"on": "O", "ωB97M-V_charge_e": 0.387, "B3LYP-D4_bond_length_Å": 0.972}, "ωB97M-V_levels_eV": {"highest filled": -7.776, "lowest empty": 0.363}, "ωB97M-V_dipole_D": 3.27, "ωB97M-V_SMD_solvation_energy_kJ_per_mol": -854.2, "B3LYP-D4_zero_point_energy_kJ_per_mol": 56.8, "symmetry_number": 4, "searched": {"relaxations by the learned potential": 704, "constitutions ranked by DFT": 10, "forms that DFT began to relax": 29}, "B3LYP-D4_harmonic_wavenumbers_cm⁻¹": "137 146 166 172 174 209 214 243 248 325 445 455 462 492 508 604 749 3744", "B3LYP-D4_atoms_Å": "Mo 0.000 0.000 0.000; F -1.566 -1.053 0.738; F -1.152 0.703 -1.435; F 1.077 -0.509 1.568; F -0.555 1.601 1.059; F 1.573 1.033 -0.751; O 0.561 -1.546 -1.037; H -0.006 -2.329 -0.934", "its_clusters_with_outer_waters": [{"hydrogen_bonds_given_to_the_outer_waters": 1, "hydrogen_bonds_taken_from_them": 8, "ωB97M-V_charge_on_them_e": -0.41, "B3LYP-D4_bonds_to_the_centre_Å": {"F": [1.961, 1.971, 2.001, 2.018, 2.046], "OH": [1.931]}, "ωB97M-V_chemical_potential_less_that_with_no_outer_waters_kJ_per_mol": -21.1}], "the_first_cluster's_B3LYP-D4_atoms_Å": "Mo 0.000 0.000 0.000; F -1.469 -0.544 1.272; F -1.304 0.918 -1.159; F 1.321 -0.683 1.279; F 0.146 1.748 0.963; F 1.507 0.596 -1.249; O -0.114 -1.654 -0.991; H -0.823 -2.315 -0.785; O 1.991 -3.364 -1.187; H 1.966 -3.783 -2.061; H 1.248 -2.710 -1.197; O -2.015 -3.593 -0.534; H -2.327 -3.945 -1.381; H -2.737 -2.990 -0.208; O 0.280 -4.761 0.614; H 0.950 -4.407 -0.010; H -0.569 -4.417 0.263; O 0.811 -2.997 2.728; H 0.610 -3.642 2.011; H 0.991 -2.163 2.253; O -0.132 -1.580 -3.753; H 0.241 -0.687 -3.937; H -0.086 -1.642 -2.771; O -3.708 -1.687 0.348; H -3.806 -1.188 -0.498; H -2.948 -1.236 0.783; O 1.847 3.712 0.208; H 1.699 4.442 0.826; H 1.222 3.011 0.498; O 0.984 0.974 -3.854; H 1.833 1.028 -4.318; H 1.220 0.902 -2.900; O -3.641 -0.195 -1.988; H -2.812 0.260 -1.724; H -3.379 -0.777 -2.746; O -2.821 -1.747 -4.085; H -3.033 -2.685 -3.968; H -1.830 -1.696 -4.007; O -5.665 1.551 -2.626; H -4.938 0.926 -2.386; H -6.315 1.456 -1.915; O 3.685 -1.065 -1.395; H 3.233 -1.931 -1.323; H 2.947 -0.423 -1.344"}], "run_times": ["a search by a learned potential (OrbMol-v2, with a cheap continuum), with single points and forces by B3LYP-D4 in C-PCM water in PySCF, 3 runs (8 to 11 atoms): 87 to 115 s each on 8 vCPUs (AMD EPYC, Intel Xeon).", "relaxation of the likeliest forms by B3LYP-D4 in C-PCM water, in PySCF, 5 runs (8 to 11 atoms): 199 to 270 s each on 8 vCPUs (AMD EPYC).", "a search by a learned potential (OrbMol-v2, with a cheap continuum and a closed-shell stand-in for the centre), with single points and forces by B3LYP-D4 in C-PCM water in PySCF, 3 runs (8 to 10 atoms): 88 to 112 s each on 8 vCPUs (AMD EPYC, Intel Xeon).", "a search by a learned potential (OrbMol-v2, with a cheap continuum), with single points by B3LYP-D4 in C-PCM water in PySCF (3 atoms): 18 s on 8 vCPUs (AMD EPYC).", "relaxation of the likeliest forms by B3LYP-D4 in C-PCM water, in PySCF, 2 runs (3 to 8 atoms): 17 to 223 s each on 4 vCPUs (AMD EPYC).", "vibrations by B3LYP-D4 in C-PCM water, in PySCF, 4 runs (2 to 8 atoms): 5 to 277 s each on 4 vCPUs (AMD EPYC).", "def2-TZVPD single points in PySCF, in four functionals in SMD water, and in ωB97M-V also in C-PCM and a vacuum, 7 runs (2 to 8 atoms): 5 to 526 s each on 4 vCPUs (AMD EPYC, Intel Xeon).", "a search of outer waters by a learned potential (OrbMol-v2, with a cheap continuum), 2 runs (43 to 44 atoms): 706 to 978 s each on 32 vCPUs (AMD EPYC).", "relaxation with outer waters by B3LYP-D4 in C-PCM water, in PySCF, 4 runs (43 to 44 atoms): 1,300 to 2,424 s each on 16 vCPUs (AMD EPYC).", "a search of outer waters by a learned potential (OrbMol-v2, with a cheap continuum), with a closed-shell stand-in for the centre, 2 runs (43 to 44 atoms): 640 to 831 s each on 32 vCPUs (AMD EPYC, Intel Xeon).", "vibrations with outer waters by B3LYP-D4 in C-PCM water, in PySCF, 4 runs (43 to 44 atoms): 1,534 to 2,346 s each on 32 vCPUs (AMD EPYC, Intel Xeon).", "def2-TZVPD single points in PySCF, in three functionals in SMD water, 2 runs (43 to 44 atoms): 828 to 1,008 s each on 16 vCPUs (AMD EPYC).", "relaxation by B3LYP-D4 in C-PCM water, in PySCF (2 atoms): 17 s on 4 vCPUs (AMD EPYC)."]}